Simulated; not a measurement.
{"material": "amorphous Sb₁₈Ge₁₇Te₆₅", "nominal_atomic_percent": {"Ge": 17.0, "Sb": 18.0, "Te": 65.0}, "how_its_cells_were_made": "A learned potential (a NEP) cooled 6 melts of about 100 atoms (starting temperature 1200 K) at 0.7 to 6.3 K/ps, under 0.3 GPa, and another, PET-MAD, annealed them. VASP, in r²SCAN+rVV10 without spin, then relaxed each glass's atoms and volume at 0 K. The melts were cooled under a load, which was chosen to bring six trial glasses near their measured densities. So fast a quench leaves more disorder than a real glass has, and the composition may really crystallise or unmix.", "cell": "Number 2 of 6. One cell's values scatter about the glass's.", "atoms_in_the_cell": {"Ge": 17, "Sb": 18, "Te": 65}, "structure": {"method": "A learned potential's quench, last relaxed in r²SCAN+rVV10 by our DFT code.", "cubic_cell_side_angstrom": 14.991, "positions_angstrom": {"Ge": [[14.39, 9.02, 9.12], [11.42, 6.32, 4.68], [2.99, 14.87, 3.19], [0.51, 10.58, 14.69], [5.96, 12.55, 12.2], [10.27, 5.9, 12.69], [4.85, 5.58, 9.84], [5.01, 3.69, 4.75], [0.94, 14.1, 12.25], [14.58, 11.87, 11.65], [7.16, 0.8, 13.69], [9.03, 12.43, 5.76], [2.6, 4.31, 7.13], [13.43, 8.53, 2.25], [3.66, 8.66, 11.37], [6.61, 7.54, 13.28], [10.7, 0.4, 0.0]], "Sb": [[4.22, 12.68, 8.46], [9.63, 7.48, 1.48], [12.61, 4.41, 1.26], [7.95, 13.88, 2.36], [9.54, 2.09, 11.01], [14.51, 14.35, 1.06], [4.22, 9.89, 0.36], [6.94, 3.82, 8.07], [13.45, 2.92, 12.17], [2.31, 5.93, 2.76], [10.86, 6.27, 8.64], [7.3, 6.73, 4.76], [14.34, 5.33, 7.38], [4.99, 11.3, 4.9], [4.11, 1.28, 10.42], [3.18, 3.62, 13.29], [14.02, 2.21, 5.08], [11.96, 13.92, 4.16]], "Te": [[8.07, 11.96, 8.19], [5.31, 1.17, 3.32], [5.63, 3.92, 11.82], [11.04, 9.04, 3.38], [2.25, 6.24, 10.57], [7.53, 9.82, 14.27], [11.0, 3.39, 13.68], [1.65, 3.44, 10.87], [6.34, 14.43, 10.4], [8.17, 4.11, 5.49], [2.27, 3.64, 4.47], [11.6, 12.34, 9.57], [10.78, 9.02, 9.4], [12.54, 1.58, 2.42], [8.02, 10.96, 11.81], [14.29, 11.83, 8.94], [11.31, 8.54, 12.12], [7.78, 11.04, 3.94], [0.26, 4.06, 14.95], [11.52, 11.7, 5.94], [12.88, 0.13, 6.55], [9.42, 14.61, 12.59], [2.5, 7.69, 5.01], [4.82, 2.93, 1.12], [11.98, 11.61, 12.3], [13.37, 5.83, 9.98], [6.24, 7.85, 10.66], [3.4, 0.81, 13.14], [1.69, 9.21, 1.57], [14.9, 9.28, 4.7], [12.07, 1.85, 9.88], [3.67, 11.34, 11.84], [6.06, 13.48, 14.64], [12.05, 4.02, 6.33], [13.19, 8.38, 6.71], [2.07, 9.09, 8.31], [13.14, 11.12, 0.5], [5.84, 8.68, 2.28], [6.6, 9.77, 7.56], [4.01, 7.42, 13.87], [2.26, 14.53, 9.09], [1.66, 1.22, 1.37], [8.95, 5.23, 10.38], [8.72, 7.98, 6.87], [8.45, 1.51, 1.1], [5.13, 5.6, 2.05], [5.3, 13.85, 6.05], [10.01, 4.9, 2.7], [10.3, 12.91, 1.22], [14.8, 12.8, 3.62], [4.92, 6.47, 6.28], [0.5, 2.64, 7.81], [8.06, 5.56, 14.21], [8.43, 1.44, 8.35], [13.6, 0.24, 13.25], [0.51, 9.44, 12.33], [14.85, 6.45, 13.59], [13.83, 5.95, 3.44], [4.57, 2.36, 7.15], [1.72, 12.91, 14.66], [3.68, 12.41, 2.62], [2.2, 11.42, 6.78], [1.19, 14.69, 5.15], [12.13, 7.18, 14.92], [9.07, 14.93, 4.87]]}}, "density": {"method": "The volume that VASP's r²SCAN+rVV10 gave after the learned potential's quench.", "known_error": "It was about 4% under the measured density in 32 chalcogenide glasses and films.", "g_per_cm3": 5.78}, "thermal_conductivity": {"method": "Calculated by the harmonic theory of Allen and Feldman, in r²SCAN+rVV10 without spin, by our plane-wave PAW DFT code. That relaxed the cell's atoms again at its volume, to 0.003 eV/Å, and found its force constants by perturbation theory, at 300 eV and Γ. They were interpolated to 4×4×4 wavevectors. The long-ranged forces of the Born charges are left out in this cell, where the filled and empty levels at that k-point, which may be a defect's, lie within 0.5 eV, and the levels there are smeared by 0.05 eV. A mode's diffusivity sums its couplings to the others by the heat flux, and we gave that sum's delta function a Gaussian's standard deviation of 0.27 meV, which is four spacings of the lower half of the modes. The modes have Bose–Einstein statistics, and the structure is frozen at every temperature. Anharmonicity, the long free paths of sound waves, any electrons' heat and a film's interfaces are left out.", "known_error": "It usually reads low, and it failed its check on changes. For about 35 chalcogenide glasses and films at room temperature, it gave a median of about 0.75 of the measured value, and 0.6 to 1.15 for eight in ten. Most bulk selenides read about 0.7, as did Ge₂Sb₂Te₅, the best-measured film, while one laboratory's films and two Te-rich glasses mostly read high. It followed the changes among bulk Ge–Ga–Se glasses, but among like tellurides it did worse than assuming none. Other temperatures are unchecked, and many such glasses soften or crystallise below 600 K.", "cautions": ["Some of these results are doubtful; see the notes after them."], "at_300_k_w_per_m_k": 0.158, "along_x_y_and_z_at_300_k_w_per_m_k": [0.153, 0.158, 0.163], "by_temperature_w_per_m_k": {"100 K": 0.149, "150 K": 0.154, "200 K": 0.156, "250 K": 0.157, "300 K": 0.158, "400 K": 0.158, "500 K": 0.159, "600 K": 0.159}, "notes_on_the_results": {"cautions": ["In this cell, some interpolated modes away from Γ are imaginary, and are left out."]}}, "notes_on_the_results": {"remarks": ["3 of the 6 melts showed Bragg peaks at first, and ended amorphous only when cooled again, faster."]}, "run_times": ["r²SCAN+rVV10 relaxation, perturbation theory and Allen–Feldman sums in our DFT code (100 atoms): 3,559 s on 16 vCPUs (AMD EPYC)."]}